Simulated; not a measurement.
{"formula": "BaSO4", "space_group": "Pnma", "property": "point defect", "of": {"defect": "Ba vacancy"}, "method": {"name": "r²SCAN supercell at one k-point, searched from several starting structures in PBEsol, corrected for its size, and set against HSE06's band edges", "program": "VASP 6.6.1, with our DFT code for the band edges and the permittivity, and pydefect 0.10.1 for the correction", "known_error": "This sort of defect wasn't checked systematically, but donors' levels deeper than 0.1 eV were 0.4 eV from measured ones on average, and anion vacancies' 0.6 eV; formation energies were 0.5 eV off for Schottky and Frenkel pairs, nearly all in halides, and a like calculation of neutral oxygen vacancies was 0.8 eV off."}, "notes": ["Charges from +4 to −2 were calculated, in a supercell of 96 atoms whose images lie 11.4 Å apart. There, at one mean-value k-point, away from Γ, VASP relaxed 70 defect structures with PBEsol, and then, with r²SCAN, the best at each charge that the defect held. A relaxation stops, often at its first step in the second functional, once it is predicted to gain under 4 meV more in the first or 8 meV in the second, and that gain is counted. One that runs out of steps may have up to 50 meV left. The size correction (after Kumagai and Oba) uses a static permittivity of 8.5 to 16.0 by axis.", "Only the nearest neighbours are listed, so longer bonds may be left out.", "The remaining notes are on the crystal's structure and ground state.", "The gap in r²SCAN is typically 20 to 30% too narrow, by our tests."], "caution": "Some of these results are doubtful; see the notes after them.", "structure": {"cell": {"a": 8.905, "b": 5.454, "c": 7.177}, "sites": [["Ba", "4c", 0.1845, 0.25, 0.1578], ["S", "4c", 0.0635, 0.25, 0.6906], ["O", "4c", 0.1851, 0.25, 0.5502], ["O", "4c", 0.4135, 0.25, 0.8941], ["O", "8d", 0.0807, 0.0291, 0.8115]], "relaxed_in": "r²SCAN", "starting_structure": "a measured one from the Crystallography Open Database"}, "values": {"stable_charges": null, "transition_levels": null, "formation_energy_with_fermi_level_at_valence_band_top_eV": null, "formation_energy_with_fermi_level_in_mid_gap_eV": null}, "ground_state": {"method": "r²SCAN", "program": "our DFT code", "energy_above_hull_meV_per_atom": 0, "magnetic_order": "none"}, "notes_on_the_results": {"notes": ["The band edges are HSE06's, by our DFT code, 8.1 eV apart. Aligned by the mean electrostatic potential, HSE06's valence-band top lies 0.84 eV below r²SCAN's, and its conduction-band bottom 0.32 eV above r²SCAN's, whose gap is 6.96 eV with the supercell's settings. Unless it is said below, a deep level stays put while those edges move, so its depth changes by that edge's shift.", "The defect's levels aren't settled, since at a charge of +3, +1 and 0 a run didn't finish or didn't settle, and at a charge of +2 the whole cell rearranged. Started from the same rearrangement, the perfect supercell gains nothing that matters in PBEsol, so the rearrangement is the defect's own, and reaches too far for this cell.", "The study goes on without counting those runs of the defect, so none of the numbers below is settled. As the Fermi level rises through the gap, the defect's charge goes from +2 to 0, then −1, then −2. (+2/0) isn't settled: at a charge of +1, a state that holds its electron may be missing. Whatever that state's energy, the charges +2 and 0 cross 0.32 eV above the valence-band top and 7.80 eV below the conduction-band bottom. The charge of 0 may not be stable at all, since the state at a charge of +1 may lie lower. (0/−1) isn't settled: it comes out 0.34 eV above the valence-band top and 7.78 eV below the conduction-band bottom, but would move towards the trapped hole's level by as much as that one is too deep. The crossing (0/−2) doesn't depend on that, and lies 1.22 eV above the valence-band top. (−1/−2) lies 2.10 eV above the valence-band top and 6.02 eV below the conduction-band bottom: its hole traps itself on a pair of O that were 2.40 Å apart. That comes from the closed shell's own orbital, counted from the band edge, which avoids the self-interaction that spreads such a carrier. This level moves with that edge, so HSE06's shift is no part of its depth.", "At a charge of −2, its 12 nearest O (at first 2.78 to 3.33 Å away) move about 0.1 Å outwards. At a charge of 0, one O atom nearby moves 1.2 Å, and then has 1 S at 1.43 Å, while 3 other O atoms move 0.8 to 1.0 Å, and two O have formed a bond of 1.50 Å. At a charge of +2, one O atom nearby moves 1.8 Å towards the site, and then has 2 O at 1.43 to 1.53 Å. At a charge of −1 the defect has the trapped hole. It is shared by two O, which close from 2.40 to 2.22 Å and hold 52% and 38% of its orbital.", "Formation energy, not settled: −1.95 eV with the Fermi level in mid-gap (3.10 eV at the valence-band top and −10.07 eV at the conduction-band bottom), under the conditions of growth that favour the defect most, with a chemical potential, counted from the element at 0 K, of −8.86 eV for Ba, in equilibrium with O₂ gas at 1000 K and 1 bar and solid BaS₄O₁₃ from the Materials Project. Under the conditions that favour it least, it costs 5.80 eV more. Where the energy is below zero, the defect would form until it had moved the Fermi level.", "At a charge of −1 the defect can capture an electron from the conduction-band bottom, which frees 6.02 eV. Its luminescence isn't settled, since its levels aren't, so these numbers are only for information. The atoms then move, by 4.8 amu^½ Å in mass-weighted distance, and give 1.50 eV to phonons, so the emission peaks at 4.52 eV. Of that relaxation, 0.45 eV is the correction for the cell's size, mostly for the ions' polarisation beyond it. The motion and its forces are only those within the cell. By the forces that set off that motion, the phonons' mean energy is 76 meV, and so the Huang–Rhys factor is 20. That makes the band 0.79 eV wide at half its height in the cold, and 0.84 eV at 300 K. The two states' parabolas cross 3.4 eV up, which is the classical barrier to capture without light. Any error in HSE06's gap passes into these energies.", "At a charge of +4, +3, +2, +1 and 0 at least one starting structure didn't settle, or rearranged the whole cell, and is left out. At a charge of 0 or above, the vacancy's holes can bond the anions around it in many ways. So further starting structures brought those anions together, or moved one towards the empty site. The most promising new structures, if any, were also relaxed in r²SCAN, and count where it finds them clearly lower. A still lower one isn't ruled out.", "These further numbers aren't settled. Another state at a charge of +2 isn't counted, since the whole cell rearranged. A state at a charge of +1 isn't counted, since this method can't put a further, loosely held hole on the same footing as the trapped first one. If they are counted, then by r²SCAN's own states, at +3, +2, +1, 0, −1 and −2, without the trapped one, (+2/0) lies 0.58 eV above the valence-band top, and the metastable (+2/+1) lies 1.06 eV above the valence-band top. A carrier in a wide orbital is counted from its band edge there, and moves with it from r²SCAN to HSE06. The energy of so spread a hole depends on the cell. At its one k-point, the perfect crystal's highest filled level lies 0.04 eV below the valence-band top.", "The remaining notes are on the crystal's structure and ground state.", "Learned potentials relaxed some other structures of this formula and put them higher, and DFT didn't calculate them, so one may still be lower."]}, "run_times": {"this_property": ["Our DFT code, r²SCAN single point (24 atoms, 36 k-points): 12 s on 4 vCPUs (AMD EPYC).", "Our DFT code, HSE06 single point with band energies (24 atoms, 16 k-points, bands at 2 k-points): 74 s on 16 vCPUs (AMD EPYC).", "Our DFT code, r²SCAN single point with band energies (24 atoms, 64 k-points, bands at 4 k-points): 21 s on 4 vCPUs (AMD EPYC).", "Our DFT code, r²SCAN DFPT Γ-point phonons, permittivity and Born charges with their ground state (24 atoms, 36 k-points, further k-points of its own for the field's response): 50 s on 16 vCPUs (AMD EPYC).", "pydefect, finite-size charge corrections, 52 runs: 2 to 4 s each on 4 vCPUs, summing to 2.4 min.", "Its runs, timed or not, include those on the perfect crystal, and any on an element, but not those behind its hull of competing phases."]}}